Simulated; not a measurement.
{"formula": "HgAl2Po4", "space_group": "I-4", "property": "relaxed structure and formation energy", "method": {"name": "r²SCAN+rVV10", "program": "our DFT code", "known_error": "On compounds with a large volume per atom in our tests, it missed measured formation enthalpies by 0.06 eV per atom and volumes by 1.7% on average."}, "notes": ["A learned potential took the relaxation's first steps, and DFT finished it. No distortion of lower symmetry was looked for, except any that an order of spins or orbitals brings, so the crystal may be unstable against one.", "The hull is built from a list of measured and predicted phases of these elements, in the same method. Most of those were relaxed by a learned potential and then loosely by DFT, which in a few left the potential's cell as it was.", "Without spin–orbit coupling, which lowers free atoms of Tl, Pb, Bi and Po, the cohesive energy is too high.", "The density takes Po's mass number as 209.", "A label such as Al1 counts that element's sites, in the structure's order.", "Our list of phases has no other structure of this formula, so none was compared.", "Nearly all the compounds of Po from which the hull is built are copies of like elements' compounds, so a missing competing phase is likelier than usual.", "Polonium has no stable isotope, so this crystal is radioactive.", "Without spin–orbit coupling, the gap in r²SCAN+rVV10 of a compound of Pb, Bi or Po can be far wider than the real one, as it is in PbTe and Bi₂Te₃.", "With spin–orbit coupling a gap in r²SCAN+rVV10 is usually too narrow, so it needn't be nearer the real one than the gap without."], "caution": "Some of these results are doubtful; see the notes after them.", "structure": {"cell": {"a": 6.339, "c": 12.167}, "sites": [["Hg", "2a", 0, 0, 0], ["Al", "2b", 0, 0, 0.5], ["Al", "2c", 0, 0.5, 0.25], ["Po", "8g", 0.2193, 0.254, 0.6409]], "relaxed_in": "r²SCAN+rVV10", "before_relaxation": {"source": "a guess, made by putting other elements into another crystal's structure, with its cell estimated from like compounds, by learned potentials and a fit to DFT's volumes", "space_group": "I-4", "cell": {"a": 6.429, "c": 12.238}, "sites": [["Hg", "2a", 0, 0, 0], ["Al", "2b", 0, 0, 0.5], ["Al", "2c", 0, 0.5, 0.25], ["Po", "8g", 0.2239, 0.2454, 0.6384]]}}, "values": {"formation_energy_eV_per_atom": -0.231, "energy_above_hull_meV_per_atom": 0, "cohesive_energy_eV_per_atom": 2.8, "band_gap_eV": 0.63, "gap_is_direct": true, "least_direct_gap_eV": 0.63, "density_g_per_cm3": 7.41, "volume_Å3_per_atom": 34.92, "magnetic_order": "none", "formation_energy_with_spin_orbit_eV_per_atom": -0.138, "band_gap_with_spin_orbit_eV": 0.0, "states_at_fermi_level_with_spin_orbit_per_eV_per_atom": 0.002, "dimensions_of_bonding": 3, "is_polar": false, "nearest_neighbours_Å": {"Al–Po": 2.73, "Hg–Po": 2.92}, "neighbours": {"Hg": "4 Po at 2.92 Å [tetrahedron]", "Al1": "4 Po at 2.73 Å [tetrahedron, angles 102 to 113°]", "Al2": "4 Po at 2.74 Å [tetrahedron, angles 104 to 122°]", "Po": "2 Al at 2.73 and 2.74 Å and 1 Hg at 2.92 Å"}, "shortest_distances_of_other_pairs_Å": {"Po–Po": 3.97}, "lowest_mixture_of_other_formulas": [{"formula": "Al2Po3", "space_group": "P2_1/c", "share_of_atoms": 0.714, "formation_energy_eV_per_atom": -0.274, "structure_is_by_analogy": true}, {"formula": "HgPo", "space_group": "P3_121", "share_of_atoms": 0.286, "formation_energy_eV_per_atom": -0.047, "structure_is_by_analogy": true}], "energy_above_that_mixture_meV_per_atom": -22}, "notes_on_the_results": {"notes": ["The values with spin–orbit coupling rest on a further run, with no atom moved. All the others leave it out. In our tests on six compounds, our DFT code and VASP differed by 0.01 eV per atom on average in the coupling's effect on the formation energy. The states at the Fermi level that it has with the coupling are averaged over about 0.1 eV, and the mesh of k-points doesn't resolve so few.", "With a gap as narrow as this crystal's, r²SCAN+rVV10 can put the wrong valley lowest, as it does in Ge.", "The formation energy is relative to solid Hg, fcc Al and simple cubic Po.", "The HgPo in the mixture lies 56 meV per atom below a measured form, which is in space group Fm-3m (COD 1523090).", "The relaxed crystal is itself among the listed phases, one built by analogy with a form of HgAl₂Te₄.", "No moments survive from a start with parallel spins.", "The band gap is direct, at Γ.", "With spin–orbit coupling it has no gap, as the valence and conduction bands touch."]}, "run_times": {"relaxation_and_ground_state": ["The learned potential PET-MAD, first guess at the structure, which DFT may not use (7 atoms): 10 s on 4 vCPUs (AMD EPYC).", "Our DFT code, r²SCAN+rVV10 single point, 4 runs (7 atoms): from 37 s (4×4×4 k-mesh) to 1.8 min (36 k-points, spin-polarised) on 4 vCPUs (Intel Xeon), summing to 4.1 min.", "Our DFT code, r²SCAN+rVV10 relaxation (7 atoms, 75 k-points, 22 steps): 11 min on 4 vCPUs (Intel Xeon).", "Our DFT code, r²SCAN+rVV10 single point with band energies (7 atoms, 5×5×5 k-mesh, bands at 80 k-points): 23 s on 16 vCPUs (Intel Xeon).", "Our DFT code, r²SCAN+rVV10 single point with band energies (7 atoms, 5×5×5 k-mesh, bands at 3 k-points): 48 s on 4 vCPUs (Intel Xeon).", "Our DFT code, r²SCAN+rVV10+SOC single point with band energies, 2 runs (7 atoms, 4×4×4 k-mesh): 41 s (bands at 8 k-points) and 5.1 min (with a search for the band edges over many further k-points) on 16 vCPUs (Intel Xeon).", "Our DFT code, r²SCAN+rVV10+SOC single point with density of states (7 atoms, 75 k-points, 600-point k-mesh for the density of states): 42 s on 16 vCPUs (AMD EPYC).", "Together these used 2.9 vCPU-hours."]}}